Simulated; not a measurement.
{"formula": "Sr2InTaO6", "space_group": "I4/m", "property": "point defect", "of": {"defect": "F on O's site", "site": ["O", "8h", 0.2063, 0.3144, 0]}, "method": {"name": "r²SCAN supercell at one k-point, searched from several starting structures in PBEsol, corrected for its size, and set against HSE06's band edges", "program": "VASP 6.6.1, with our DFT code for the band edges and the permittivity, and pydefect 0.10.1 for the correction"}, "notes": ["The band edges are HSE06's, by our DFT code, 5.9 eV apart. Aligned by the mean electrostatic potential, HSE06's valence-band top lies 0.75 eV below r²SCAN's, and its conduction-band bottom 0.31 eV above r²SCAN's, whose gap is 4.84 eV with the supercell's settings. These values leave out spin–orbit coupling, which narrows the ground state's gap by 0.04 eV. Unless it is said below, a deep level stays put while those edges move, so its depth changes by that edge's shift.", "Only the nearest neighbours are listed, so longer bonds may be left out.", "The remaining notes are on the crystal's structure and ground state.", "A real form can lie above another if it is made at high pressure or temperature. DFT can also misrank two forms, as r²SCAN puts rutile above anatase, and hcp Co above bcc.", "In a wide-gap oxide of Ti, V, Nb, Ta, Mo or W, the gap in r²SCAN is typically 0 to 15% below the measured edge of absorption, by our tests."], "caution": "Some of these results are doubtful; see the notes after them.", "values": {"stable_charges": null, "transition_levels": null, "formation_energy_with_fermi_level_at_valence_band_top_eV": null, "formation_energy_with_fermi_level_in_mid_gap_eV": null}, "structure": {"cell": {"a": 5.707, "c": 8.248}, "sites": [["Sr", "4d", 0, 0.5, 0.25], ["In", "2a", 0, 0, 0], ["Ta", "2b", 0, 0, 0.5], ["O", "4e", 0, 0, 0.2596], ["O", "8h", 0.2063, 0.3144, 0]], "relaxed_in": "r²SCAN", "starting_structure": "a calculated one from the Materials Project"}, "ground_state": {"method": "r²SCAN", "program": "our DFT code", "energy_above_hull_meV_per_atom": 7, "magnetic_order": "none"}, "notes_on_the_results": {"notes": ["Charges from +1 to −3 were calculated, in a supercell of 60 atoms whose images lie 9.9 Å apart. There, at one mean-value k-point, away from Γ, VASP relaxed 21 defect structures with PBEsol, and then, with r²SCAN, the best at each charge that the defect held. A relaxation stops, often at its first step in the second functional, once it is predicted to gain under 4 meV more in the first or 8 meV in the second, and that gain is counted. One that runs out of steps may have up to 50 meV left. The size correction (after Kumagai and Oba) uses a static permittivity of 20 to 28 by axis. Of two sites it is on the one that is lowest at a charge of +1, by 0.01 eV in PBEsol. Its other charges were started only there, and on another site its levels may differ.", "The defect's levels aren't settled, since at a charge of −3 the whole cell rearranged. Started from the same rearrangement, the perfect supercell falls by 0.31 eV in PBEsol, so at the search's rough settings the crystal itself isn't stable.", "The study goes on without counting those runs of the defect, so none of the numbers below is settled. That leaves no calculated state at a charge of −3, though one there may be stable. It may lie far lower, so any formation energy below may be far too high, and any charge beyond those that were calculated is a guess. Started from the distortion around one of the defect's states, the perfect supercell falls by 0.18 eV in PBEsol, and each state's energy may hold a gain of that kind. As the Fermi level rises through the gap, the defect's charge goes from +1 to −1, then −2. (+1/−1) lies 4.84 eV above the valence-band top and 1.05 eV below the conduction-band bottom. It takes more than one electron at once (negative U), and there the charge 0 lies 0.22 eV higher with its electron self-trapped (and its self-interaction taken out). (−1/−2) lies 5.48 eV above the valence-band top and 0.42 eV below the conduction-band bottom.", "At a charge of +1, it has 1 Ta at 2.20 Å, 1 In at 2.24 Å and 2 Sr at 2.51 to 2.89 Å, where O had 1 Ta at 1.98 Å, 1 In at 2.15 Å and 2 Sr at 2.60 Å, and lies 0.3 Å off the site. At a charge of −1, it has 1 Ta at 2.17 Å, 2 Sr at 2.39 Å and 1 O at 2.38 Å, where O had 1 Ta at 1.98 Å, 1 In at 2.15 Å and 2 Sr at 2.60 Å (of which 1 Sr is now 4.20 Å away and 1 In is now 2.73 Å away), and lies 1.6 Å off the site, and one O atom has moved 0.9 Å away from the defect's site. At a charge of −2, with one unpaired electron and 53% of the atoms' spin on one In and one Ta, it has 1 Ta at 2.15 Å, 2 Sr at 2.39 Å and 1 O at 2.52 Å, where O had 1 Ta at 1.98 Å, 1 In at 2.15 Å and 2 Sr at 2.60 Å (of which 1 Sr is now 4.11 Å away and 1 In is now 2.84 Å away), and lies 1.6 Å off the site, and one O atom has moved 1.2 Å away from the defect's site.", "Formation energy, not settled: 0.27 eV with the Fermi level in mid-gap (−2.68 eV at the valence-band top and 0.69 eV at the conduction-band bottom), under the conditions of growth that favour the defect most, with chemical potentials, counted from the elements at 0 K, of −4.54 eV for F and −3.09 eV for O, in equilibrium with elemental In, solid SrF₂ from the Materials Project, solid InO from Alexandria and solid Sr₂Ta₂O₇ from the Materials Project. Where the energy is below zero, the defect would form until it had moved the Fermi level.", "At a charge of 0 the defect can capture a hole from the valence-band top, which frees 5.06 eV. Its luminescence isn't settled, since its levels aren't, so these numbers are only for information. The atoms then move, by 8.4 amu^½ Å in mass-weighted distance, and give 2.01 eV to phonons, so the emission peaks at 3.05 eV. Of that relaxation, 0.38 eV is the correction for the cell's size, mostly for the ions' polarisation beyond it. The motion and its forces are only those within the cell. By the forces that set off that motion, the phonons' mean energy is 49 meV, and so the Huang–Rhys factor is 41. That makes the band 0.74 eV wide at half its height in the cold, and 0.86 eV at 300 K. The two states' parabolas cross 1.2 eV up, which is the classical barrier to capture without light. Any error in HSE06's gap passes into these energies. This capture is at the level (+1/0), 5.06 eV above the valence-band top and 0.83 eV below the conduction-band bottom. That isn't among the levels above, since the state at a charge of 0 misses being stable by 0.22 eV where it comes nearest. In that state the electron traps itself. 42% of its orbital is on one In, with 18% in all on two O nearby. The In's 5 bonds to O, of 2.09 to 2.15 Å, lengthen by between 0.09 and 0.13 Å, and its bond to F, of 2.24 Å, lengthens by 0.21 Å. The In moves 0.29 Å relative to those neighbours.", "At a charge of −1 and −3 at least one starting structure didn't settle, or rearranged the whole cell, and is left out.", "These further numbers aren't settled. A state at a charge of −3 isn't counted, since the whole cell rearranged. If it is counted, then by r²SCAN's own states, at +1, 0, −1, −2 and −3, without the trapped one, (−1/−3) lies 0.85 eV below the conduction-band bottom. A rearranged cell's energy may include the 0.31 eV that the perfect supercell gains too.", "The remaining notes are on the crystal's structure and ground state.", "The crystal lies 7 meV per atom above another structure of this formula, a measured one (COD 1544359) in space group P2_1/c."], "on_the_method": {"known_error": "Twenty donors' levels were 0.15 eV from measured ones on average, but the seven deeper than 0.1 eV were 0.4 off and the worst 1.4; formation energies were 0.5 eV off for Schottky and Frenkel pairs, nearly all in halides, and a like calculation of neutral oxygen vacancies was 0.8 eV off."}}, "run_times": {"this_property": ["Our DFT code, HSE06 single point with band energies (10 atoms, 4×4×4 k-mesh, bands at 3 k-points): 43 s on 16 vCPUs (AMD EPYC).", "Our DFT code, r²SCAN single point with band energies (10 atoms, 5×5×5 k-mesh, bands at 4 k-points): 7 s on 4 vCPUs (AMD EPYC).", "Our DFT code, r²SCAN DFPT Γ-point phonons, permittivity and Born charges with their ground state (10 atoms, 4×4×4 k-mesh, further k-points of its own for the field's response): 16 s on 16 vCPUs (AMD EPYC).", "pydefect, finite-size charge corrections, 27 runs: 1 to 3 s each on 4 vCPUs, summing to 68 s.", "Its runs, timed or not, include those on the perfect crystal, and any on an element, but not those behind its hull of competing phases."]}}